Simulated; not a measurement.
{"formula": "Ge3Te4", "space_group": "R-3m", "property": "optical response and colour of a metal", "method": {"name": "r²SCAN+rVV10", "program": "dft", "known_error": "In our tests on 21 metals, its reflectance near 633 nm missed the measured one by 4 percentage points in the median, but by 19 to 28 in copper, TiN and AuAl₂, and in an earlier test by 38 in VN."}, "notes": ["The spectrum is that of independent particles, without local fields or spin–orbit coupling. The free electrons' damping isn't calculated, but taken as 0.1 eV. The transitions between bands are smeared by 0.1 eV, and their lifetimes, which would smooth peaks and dips, are left out.", "A reflectance is a flat surface's at normal incidence, and the colour is that of its mirror reflection in daylight. They and ε are means over polarisations. The film is free-standing and has that mean ε, and the sunlight is AM1.5G. The sphere is far smaller than the wavelength, and a value for a range is a mean over photon energy. The dip is the lowest clear local minimum from 390 to 750 nm, and its place is only rough.", "Local fields would change ε most for light polarised perpendicular to its layers.", "The lowest plasmon is taken as the first energy at which ε₁ rises through zero with an ε₂ under 2, or under 5 if that zero is sharp. The strongest peak of energy loss can lie far higher. Over 8 eV ε₁ often grazes zero, so the plasmon can be many eV wide, and another zero could have counted. Its energy hasn't been tested against measurement."], "structure": {"cell": {"a": 4.01, "c": 41.085}, "sites": [["Ge", "3a", 0, 0, 0], ["Ge", "6c", 0, 0, 0.2431], ["Te", "6c", 0, 0, 0.1275], ["Te", "6c", 0, 0, 0.3752]], "relaxed_in": "r²SCAN+rVV10", "starting_structure": "a calculated one from the Alexandria database"}, "values": {"unscreened_plasma_energy_of_free_electrons_eV": 4.31, "least_unscreened_plasma_energy_over_polarisations_eV": 3.44, "polarisation_of_plasmon_and_onset": "across c", "lowest_plasmon_eV": 16.79, "interband_onset_eV": null, "reflectance_percent": {"450 nm": 59, "550 nm": 59, "633 nm": 51, "650 nm": 50}, "permittivity_at_633_nm": {"ε1": 18, "ε2": 23}, "dip_in_reflectance": {"wavelength_nm": 480, "reflectance_percent": 54}, "interband_ε2": {"0.5 eV": 22, "0.75 eV": 18, "1 eV": 12, "1.25 eV": 19, "1.5 eV": 18, "2 eV": 25, "3 eV": 29, "5 eV": 3.7}, "colour_CIELAB": {"L*": 80, "a*": -2, "b*": -2, "C*": 3}, "sunlight_absorbed_by_an_opaque_piece_percent": 44, "daylight_through_a_10_nm_film_percent": 14, "width_of_hyperbolic_range_eV": 0.0, "absorption_of_a_small_sphere_in_water_um2_per_um3": {"400 to 700 nm": 8.0, "700 to 1350 nm": 5.3}, "mean_interband_ε2_from_800_to_2500_nm": 17}, "ground_state": {"method": "r²SCAN+rVV10", "program": "dft", "energy_above_hull_meV_per_atom": 29, "magnetic_order": "none"}, "notes_on_the_results": {"notes": ["The DFT code found the electrons' ground state again for the spectrum, with its own PAW datasets, at the structure that an earlier build had relaxed. The spectrum's ε₁ includes, at each photon energy, the part from the empty bands above those that are summed, and from the atoms' cores where their datasets allow that.", "The free electrons' plasma energy is 4.31 eV (4.7 across c and 3.4 along c). The plasmon is given for light polarised across c, where the crystal conducts best. That polarisation's ε₁ first rises through zero at 1.02 eV, but with an ε₂ of 14 that is too damped to count as a plasmon. The lowest zero that is sharp, or has little loss, is the plasmon at 16.79 eV.", "Up to 8 eV, the mean ε₂ of the transitions between bands has local peaks of 33 at 2.2 eV, 34 at 2.8 eV and 5.5 at 6.3 eV. For light polarised across c, the ε₂ of the transitions between bands is already over 1 at 0.3 eV, the lowest energy that is looked at, so no onset is given. A clear window, in which it stays under 1 just above the plasmon, is looked for only where the plasmon lies under 5 eV.", "At 633 nm, depending on the polarisation, it reflects 49% across c and 54% along c, a contrast of 5 points.", "Between 0.5 and 5 eV, a small sphere of it in water absorbs with its most prominent peak at 0.96 eV, where its cross-section for each volume is 6.8 μm² per μm³ and ε is −4.5 + 13i for the polarisation that absorbs most. By 5 eV that cross-section has risen further, to 126. The sphere's plasmon needs ε₁ near −3.5 and a small ε₂.", "From 2.83 eV to 2.99 eV, ε₁ is negative for one polarisation and positive for another, and that is the widest of several such stretches. But to count as hyperbolic it has to be larger in size than ε₂ in both, and no such range is 0.05 eV wide. Within that stretch it comes nearest at 2.85 eV, where ε is −2.6 + 35i across c and 1.9 + 31i along c."]}, "run_times": {"this_property": ["r²SCAN+rVV10 single point with independent-particle optics (7 atoms, 392 k-points, 54 empty bands, k·p interpolation between the k-points): 53 s on 16 vCPUs (Intel Xeon)."]}}